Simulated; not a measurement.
{"film": "amorphous In₂O₃", "defect": "one added H", "method": "Plane-wave PAW DFT in VASP 6.6.1, with the potentials In_d, Ga_d_GW, Zn, O and H, at 450 eV, in a periodic amorphous cell of about 72 metal atoms, made self-consistent at the one k-point (¼, ¼, ¼). Each run begins with a rough one in PBEsol, which in a charged cell gives a BRMIX warning, as it starts from neutral atoms. Every run is a single point at a structure that r²SCAN relaxed in our DFT code, in a cell that a learned potential had quenched. A defect's structure is a minimum from a search about one site. It needn't be the lowest there, nor its charge the stable one. The cell has one defect for about 100 O, and a uniform background cancels any charge. Its O are matched to the perfect film's by the least movement, which also names any vacant site, and a distance from the defect is from the nearest of that site and its H. r²SCAN and LAK are meta-GGAs, and HSE06 is a screened hybrid. A quadrupole coupling, as NMR sees it, is C_Q = eQV_zz/h, where V_zz is the largest principal value in size of the electric field gradient at the nucleus, with the atoms at rest and no spin. η is that tensor's asymmetry, from 0 to 1, and near 1 the sign of C_Q means little. Q is 2.85783 for ²H, −25.58 for ¹⁷O, 772 for ¹¹⁵In, 107 for ⁷¹Ga and 122 for ⁶⁷Zn, in mb (Pyykkö, Mol. Phys. 116, 1328, 2018), the last good to 8%. The cores are frozen, so their polarisation is left out. The atoms described are any H, any hydroxyl's O, the nearest metal to any H on metal and, where electrons are trapped, the nearby metal or pair of metals whose spheres gain most s electrons in r²SCAN. Beside an H, those must also match the metals that hold the electrons in our DFT code. If that leaves no O or no metal, the most changed one is added, which is that within 4 Å whose 1s level the defect moves most, up or down. In, Ga and Zn count as bonded to O within 2.65, 2.35 and 2.5 Å, and to H within 2.45, 2.2 and 2.25, and H to O within 1.3.", "film's_making": "The film is modelled by 7 cubic, periodic and stoichiometric cells of 180 atoms, with no surface and no hydrogen of their own. A learned potential cooled each from a melt, at 30 K/ps from 1,900 to 700 K, at no pressure. Most compositions were cooled more slowly, but those like this one then tend to crystallise. 5 more of this film's cells were dropped for beginning to crystallise. r²SCAN relaxed the cells to zero pressure, though a cube keeps a shear stress of about 1 GPa, and aged them: it put a vacancy (neutral, and +2) or a proton at each O, or a hydride beside each metal atom, relaxed, undid that and relaxed again, and kept any form that was over 0.04 eV lower with no O–O or metal–metal bond. A wider search can still find lower ones. A sputtered or ALD film isn't made so, and its structure may differ.", "known_errors": "Against PySCF's r²SCAN with all electrons in 11 small molecules, the gradients at In, Ga and Zn were on average 10 to 12% too small with the usual potentials, and 2 to 4% with semicore ones, which free the next s and p shells. With either they were about 4% too small at O, and 3% too large at H. In four cells of amorphous InGaZnO₄, semicore potentials raised In's by 10%, Ga's by 9% and Zn's by 4%. No value here is corrected for that. In five defects' cells with the usual potentials, a cutoff of 600 eV or four k-points moved an element's in r²SCAN by under 1% on average. No larger cell was tried, and no second code has repeated a film.", "lab_check": "Against seven measured couplings of Zn, Ga and O in crystalline oxides and hydroxides, r²SCAN's median miss was 20%, which misses our bar of 15%, LAK's 20% and HSE06's 18%. r²SCAN's were 20 to 26% too small at three Ga, 43% at the one Zn, and up to 17% too large at three O. With semicore potentials, which we tried afterwards, its median miss was 18%. We found none at In or H, or in a film.", "series": "Quadrupole couplings: added H atoms in amorphous In₂O₃", "cell": {"name": "cell 5, site 128", "atoms_with_no_defect": "In72 O108", "side_Å": 13.43, "film's_density_g/cm³": 6.77}, "charge": "+1", "hydrogen_is": "a hydroxyl", "atoms_within_4_Å_of_the_defect_or_described_below,_by_their_numbers_in_this_cell,_xyz_in_Å": "H 180: 0.00 0.00 0.00; O 162: 0.50 -0.28 0.80; O 100: -1.08 0.46 -1.41; In 44: 0.24 -2.38 0.88; O 172: 2.12 1.33 -0.73; In 14: -0.77 0.23 2.51; O 128: -0.43 2.15 1.61; In 8: -1.75 2.08 -0.14; O 154: -1.65 -2.25 0.00; In 34: 0.41 1.46 -2.39; O 115: -2.52 0.48 1.30; In 45: -1.43 -1.63 -2.06; In 66: 3.00 -0.47 -0.10; O 89: 2.04 -2.33 -0.34; In 6: 1.54 2.61 0.82; O 160: -0.03 3.07 -1.01; O 141: 0.44 -1.29 -2.95; O 155: -0.02 -1.89 2.99; In 59: -3.53 -1.24 0.45; O 139: 3.07 -0.93 2.12", "nuclei": [{"nucleus": "²H of atom 180", "is": "a hydroxyl's H", "neighbours_(and_how_many_O_each_metal_has)": "nearest O at 0.988 and 1.83 Å; its O has In at 2.12 Å (5 O), In at 2.19 Å (6 O)", "C_Q_MHz": {"r²SCAN": 0.224, "LAK": 0.222, "HSE06": 0.225}, "η": {"r²SCAN": 0.04, "LAK": 0.04, "HSE06": 0.04}}, {"nucleus": "¹⁷O of atom 162", "is": "a hydroxyl's O", "neighbours_(and_how_many_O_each_metal_has)": "In at 2.12 Å (5 O), In at 2.19 Å (6 O); H at 0.988 Å", "from_the_defect_Å": 0.99, "in_the_perfect_film": "In at 2.06 Å (5 O), In at 2.12 Å (6 O), In at 2.35 Å (6 O)", "moved_from_there_Å": 0.26, "in_the_perfect_film_in_r²SCAN": {"C_Q_MHz": 4.82, "η": 0.32}, "C_Q_MHz": {"r²SCAN": -5.19, "LAK": -5.56, "HSE06": -5.15}, "η": {"r²SCAN": 0.17, "LAK": 0.14, "HSE06": 0.18}}, {"nucleus": "¹¹⁵In of atom 44", "is": "the most changed metal within 4 Å", "neighbours": "O at 2.08, 2.08, 2.12, 2.18 and 2.18 Å; nearest metal In at 3.24 Å", "from_the_defect_Å": 2.55, "in_the_perfect_film": "O at 2.06, 2.09, 2.11, 2.20 and 2.23 Å; nearest metal In at 3.10 Å", "moved_from_there_Å": 0.13, "in_the_perfect_film_in_r²SCAN": {"C_Q_MHz": -255, "η": 0.84}, "C_Q_MHz": {"r²SCAN": -203, "LAK": -199, "HSE06": -211}, "η": {"r²SCAN": 0.8, "LAK": 0.81, "HSE06": 0.8}}], "other_atoms_within_4_Å": {"columns": "the atom (and its neighbours), its distance from the defect in Å, C_Q in MHz in the perfect film in r²SCAN, the same here in r²SCAN, LAK and HSE06, and η here in r²SCAN", "rows": ["O 100 (In3) 1.83 4.06 3.69 3.34 4.00 0.38", "O 172 (In4) 2.61 2.02 2.47 2.30 2.63 0.57", "In 14 (6 O) 2.64 120 -154 -153 -161 0.66", "O 128 (In4) 2.72 -0.82 -0.81 -0.82 0.89 0.99", "In 8 (6 O) 2.72 -189 -173 -172 -182 0.70", "O 154 (In3) 2.79 4.68 4.64 4.38 4.86 0.17", "In 34 (5 O, was 6 O) 2.83 -349 -363 -359 -385 0.22", "O 115 (In4) 2.88 -1.41 -1.59 -1.50 -1.66 0.89", "In 45 (6 O) 2.99 -209 -235 -233 -249 0.52", "In 66 (5 O, was 6 O) 3.04 -126 -127 -125 -131 0.81", "O 89 (In4) 3.12 -1.69 1.87 1.66 2.09 0.76", "In 6 (6 O) 3.14 218 190 189 200 0.82", "O 160 (In4) 3.23 -3.54 -3.21 -2.96 -3.40 0.66", "O 141 (In3, was In4) 3.25 2.04 2.70 2.53 2.88 0.54", "O 155 (In4) 3.54 -2.00 -1.78 -1.60 -1.95 0.86", "In 59 (6 O) 3.77 138 138 137 145 0.84", "O 139 (In4) 3.85 -1.97 -1.58 -1.51 -1.64 0.98"]}, "run_times": ["r²SCAN ground state, with core levels and field gradients, in VASP, 2 runs (180 to 181 atoms): 437 to 911 s each on 16 vCPUs (AMD EPYC).", "LAK ground state, with core levels and field gradients, in VASP (181 atoms): 877 s on 16 vCPUs (Intel Xeon).", "HSE06 ground state, with core levels and field gradients, in VASP (181 atoms): 2,703 s on 16 vCPUs (Intel Xeon)."]}